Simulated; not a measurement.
{"formula": "YScTa2Ge2", "space_group": "P4mm", "property": "plasma frequency and Fermi velocity", "method": {"name": "r²SCAN", "program": "The DFT code and BoltzTraP2 26.3.1", "known_error": "In our tests on 28 metals, its plasma frequencies missed the measured ones by 13% in the median and were mostly too high, most of all in the magnets Fe and FeSn, at 1.7 and 2.6 times the measured."}, "notes": ["BoltzTraP2 interpolated the bands from 168 irreducible k-points. The sums over the Fermi surface are at 300 K, without spin–orbit coupling. The plasma frequency is Drude's, unscreened. All electrons are taken to have one mean free path λ, which isn't calculated. Correlations that make electrons heavier are left out.", "These are the figures of the magnetic order that is given, and can change much with that order.", "The remaining notes are on the crystal's structure and ground state.", "r²SCAN can give a metal moments that are too large, or that the real one lacks, and can choose the wrong order."], "values": {"plasma_frequency_eV": 3.48, "rms_fermi_velocity_1e5_m_per_s": 5.08, "resistivity_times_mean_free_path_1e-16_ohm_m2": 22.4, "lowest_plasma_frequency_eV": 2.11, "highest_plasma_frequency_eV": 3.99, "resistivity_times_mean_free_path_along_best_axis_1e-16_ohm_m2": 17.9, "resistivity_times_mean_free_path_along_worst_axis_1e-16_ohm_m2": 44.6, "spin_polarisation_of_current_percent": 21}, "structure": {"cell": {"a": 3.959, "c": 7.686}, "sites": [["Y", "1a", 0, 0, 0], ["Sc", "1b", 0.5, 0.5, 0.2971], ["Ta", "2c", 0.5, 0, 0.6381], ["Ge", "1a", 0, 0, 0.3877], ["Ge", "1b", 0.5, 0.5, 0.8889]], "relaxed_in": "r²SCAN", "starting_structure": "a calculated one from the Open Quantum Materials Database"}, "ground_state": {"method": "r²SCAN", "program": "dft", "energy_above_hull_meV_per_atom": 27, "magnetic_order": "ferromagnetic"}, "notes_on_the_results": {"notes": ["The plasma frequency is 3.99 eV in the ab plane and 2.11 along c, with a root mean square of 3.48.", "The resistivity times λ is 17.9 × 10⁻¹⁶ Ω m² in the ab plane and 44.6 along c, with a harmonic mean of 22.4.", "The mean plasma frequency is 2.70 eV for the majority spin and 2.19 eV for the minority spin, which add in squares. In these sums the two spins have 0.23 and 0.13 states per eV and atom, with root-mean-square velocities of 4.89 and 5.41 × 10⁵ m/s. With one relaxation time, the current's spin polarisation is 21%, in favour of the majority spin."]}, "run_times": {"this_property": ["r²SCAN single point with band energies, 3 runs (6 atoms, 784 k-points, spin-polarised): from 13 s (bands at 72 k-points) to 25 s (bands at 320 k-points) on 16 vCPUs (AMD EPYC), summing to 54 s.", "BoltzTraP2, band interpolation and Boltzmann transport, 2 runs (6 atoms, 9 bands): 5 s (72 irreducible k-points) and 5 s (168 irreducible k-points) on 4 vCPUs (AMD EPYC).", "Together these used 15 vCPU-minutes."]}}